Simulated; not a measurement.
{"formula": "CdZn3Se4", "space_group": "P-4m2", "property": "self-trapping of a carrier as a small polaron", "of": {"carrier": "hole"}, "method": {"name": "r²SCAN+rVV10 supercell at one k-point, searched from several distortions in PBEsol, with the carrier's self-interaction avoided by taking its energy from an orbital of the distorted, neutral cell and its forces from a run with a twentieth of it", "program": "VASP 6.6.1, with our DFT code for the permittivities", "known_error": "In 34 cases in oxides and halides, of which only three were free holes, it agreed with measurement on whether a carrier traps itself."}, "notes": ["Only a few of the crystal's bonds and sites were distorted, so a trap elsewhere isn't ruled out.", "The remaining notes are on the crystal's structure and ground state.", "The gap in r²SCAN+rVV10 is typically 20 to 30% too narrow, by our tests."], "caution": "Some of these results are doubtful; see the notes after them.", "structure": {"cell": {"a": 4.051, "c": 11.604}, "sites": [["Cd", "1a", 0, 0, 0], ["Zn", "1d", 0, 0, 0.5], ["Zn", "2f", 0.5, 0.5, 0.2616], ["Se", "2g", 0, 0.5, 0.1432], ["Se", "2g", 0, 0.5, 0.6192]], "relaxed_in": "r²SCAN+rVV10", "starting_structure": "a calculated one from the Alexandria database"}, "values": {"trapping_energy_eV": 0.0}, "ground_state": {"method": "r²SCAN+rVV10", "program": "our DFT code", "energy_above_hull_meV_per_atom": 10, "magnetic_order": "none"}, "notes_on_the_results": {"notes": ["The supercell has 64 atoms, and its images lie 11.5 Å apart. In that cell, at one mean-value k-point, away from Γ, VASP relaxed four starting distortions with PBEsol, in which none bound the hole, and then the likeliest of them with r²SCAN+rVV10. In r²SCAN+rVV10, at that k-point, the undistorted cell's highest filled orbital is 79% on Se, 15% on Zn and 6% on Cd, counting only what lies within spheres about the atoms.", "No self-trapped hole was found. From the likeliest starting structure it spread too far to count as localised in both functionals, even when the forces that it exerts on the atoms were artificially increased. So the trapping energy is given as 0. A large polaron, wider than the cell, isn't ruled out.", "A starting distortion around a single atom was calculated for Se, and for no other element. The valence-band top is mixed with Zn's 3d levels, which r²SCAN+rVV10 puts too high. That favours a free hole, so a hole that would trap itself may have been missed."]}, "run_times": {"this_property": ["Our DFT code, r²SCAN single point, 2 runs (8 atoms): 9 s (50 k-points) and 14 s (196 k-points) on 4 vCPUs (AMD EPYC).", "Our DFT code, r²SCAN single point with band energies, 2 runs (8 atoms, 50 k-points): 7 s (bands at 3 k-points) and 16 s (bands at 58 k-points) on 4 vCPUs (AMD EPYC).", "Our DFT code, r²SCAN DFPT Γ-point phonons, permittivity and Born charges with their ground state (8 atoms, 100 k-points, 324-point k-mesh for the density and further k-points of its own for the field's response): 54 s on 16 vCPUs (AMD EPYC)."]}}